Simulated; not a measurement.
{"series": "Ir adatoms on Si(100), with different endings", "what_changes": "the surface's ending", "about": "These values are gathered from the members' own records, and the series may have further members that aren't given here. A pair of members is compared in the methods that have both. The methods disagree on it if two put it in opposite orders, each by more than any stated margin, and it's otherwise too close to tell if one is within that margin. Signs are counted likewise. A percentage is null where the mean size is within the margin. Agreement between methods doesn't show that they're right.", "quantities": [{"quantity": "adsorption energy, in eV", "methods_and_checks": ["Plane-wave PAW in the DFT code. Sites and paths were searched on a learned potential that was corrected to each member's first method, and were converged in every semilocal one, while any hybrid's values are single points. An adsorption energy is from the clean slab and the free atom, and is negative where the atom binds. Against 26 measured adsorption energies of metal atoms, nearly all on metals, r²SCAN+rVV10's median error is 26% (0.53 eV; always guessing the measured median gives 15%), and it binds too strongly in 21. That misses our mark of 10%."], "members": [{"member": "Si(100)-(2×1), with one Cl on each dimer atom", "note": "Its own record lists a doubt, and the adatom is only metastable on the surface.", "r²SCAN+rVV10": -5.946, "rev-vdW-DF2": -5.996, "PBEsol": -6.884, "HSE06+D3(BJ)": -5.487}, {"member": "Si(100)-(2×1), with one H on each dimer atom", "note": "Its own record lists a doubt, and the adatom is only metastable on the surface. The search's lowest site opens no bond of the surface's caps. A separate start, with the atom inside one of the surface's bonds to H, ended with one Si–H bond open, 0.84 eV higher in r²SCAN+rVV10. That is only a local minimum, and the search itself converged a lower one with such a bond open, 0.64 eV above its lowest site.", "r²SCAN+rVV10": -5.804, "rev-vdW-DF2": -5.884, "PBEsol": -6.762, "HSE06+D3(BJ)": -5.354}, {"member": "Si(100)-(2×1), with one OH and one H on each dimer, and every OH on the same side of the row", "note": "Its own record lists a doubt. The search's lowest site opens no bond of the surface's caps. A separate start, with the atom inside one of the surface's bonds to H, ended with one O–H bond open, 0.89 eV higher in r²SCAN+rVV10. That is only a local minimum, and the search itself converged a lower one with such a bond open, 0.55 eV above its lowest site.", "r²SCAN+rVV10": -6.158, "rev-vdW-DF2": -6.199, "HSE06+D3(BJ)": -5.72}, {"member": "bare Si(100), with buckled dimers (p(2×2))", "note": "Its own record lists a doubt, and the adatom is only metastable on the surface. A rearranged structure has an adsorption energy of -7.41 eV in r²SCAN+rVV10.", "r²SCAN+rVV10": -6.2, "rev-vdW-DF2": -6.365, "PBEsol": -7.164, "HSE06+D3(BJ)": -5.714}], "agreement": {"margin": 0.02, "all methods": {"on_each_member's_sign": {"agree": 4, "disagree": 0}, "on_each_pair's_order": {"agree": 5, "disagree": 0, "too_close_to_tell": 1}}, "rev-vdW-DF2 against r²SCAN+rVV10": {"on_each_member's_sign": {"agree": 4, "disagree": 0}, "on_each_pair's_order": {"agree": 6, "disagree": 0}, "mean_difference": -0.084, "mean_absolute_difference_as_percent_of_the_mean_size": 1.4, "mean_absolute_difference_in_changes_between_members_as_percent_of_their_mean_size": 28.7}, "HSE06+D3(BJ) against r²SCAN+rVV10": {"on_each_member's_sign": {"agree": 4, "disagree": 0}, "on_each_pair's_order": {"agree": 5, "disagree": 0, "too_close_to_tell": 1}, "mean_difference": 0.458, "mean_absolute_difference_as_percent_of_the_mean_size": 7.6, "mean_absolute_difference_in_changes_between_members_as_percent_of_their_mean_size": 10.9}, "PBEsol against r²SCAN+rVV10": {"on_each_member's_sign": {"agree": 3, "disagree": 0}, "on_each_pair's_order": {"agree": 3, "disagree": 0}, "mean_difference": -0.953, "mean_absolute_difference_as_percent_of_the_mean_size": 15.9, "mean_absolute_difference_in_changes_between_members_as_percent_of_their_mean_size": 6.6}}}]}